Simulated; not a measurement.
{"formula": "LaAg4Zn2", "space_group": "I4/mmm", "property": "Bader charges", "method": {"name": "r²SCAN, with Bader's analysis of the density", "program": "our DFT code", "known_error": "In our tests on over 100 crystals, our DFT code's and VASP's mean charges of an element differed by 0.01 e in the median, and by about 0.3 e at most, in perchlorates, where our DFT code's match a calculation with all the electrons."}, "notes": ["A Bader charge is not an oxidation state: in a salt it's usually smaller, and in an alloy it also counts how the atoms share the space.", "Our own script averages the atoms' charges, and gives any maximum of the density on a bond between two like atoms of a non-metal or metalloid to those atoms.", "Electrons between the atoms, as in an electride, count as an atom's unless the density has a maximum there."], "structure": {"cell": {"a": 7.055, "c": 5.359}, "sites": [["La", "2a", 0, 0, 0], ["Ag", "8h", 0.3046, 0.3046, 0], ["Zn", "4d", 0, 0.5, 0.25]], "relaxed_in": "r²SCAN", "starting_structure": "a calculated one from the Alexandria database"}, "values": {"mean_charges_e": {"La": 1.52, "Ag": -0.46, "Zn": 0.16}, "mean_basin_volumes_Å3": {"La": 21.5, "Ag": 20.2, "Zn": 15.5}}, "ground_state": {"method": "r²SCAN", "program": "our DFT code", "energy_above_hull_meV_per_atom": 27, "magnetic_order": "none"}, "run_times": {"this_property": ["Our DFT code, r²SCAN single point with Bader charges (7 atoms, 9×9×9 k-mesh): 19 s on 4 vCPUs (AMD EPYC)."]}}